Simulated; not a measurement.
{"material": "amorphous SiO₂/largely crystalline HfO₂ with an oxide layer of 50% Mg and 50% Po, at 10.9×10¹⁴ cations/cm²", "family": "thinner and thicker dipole layers between amorphous silica and largely crystalline hafnia", "design": {"dopant": "Mg", "codopant": "Po", "share": 50, "cations": 12}, "added_cations_1e14_per_cm2": {"Mg": 5.44, "Po": 5.44}, "method": "Learned potentials made this structure. NEP89 quenched the two films, and PET-MAD relaxed them, and then, with every mass set to 25 u, melted the middle of the stack at 5000 K, held it at 3200 K for 4.5 ps, cooled it to 1400 K in 9 ps and then to 100 K, and relaxed it. r²SCAN at 500 eV (PAW, Γ point, dipole correction) then relaxed it for up to 12 steps, towards 0.12 eV/Å. Atoms tagged 0 stayed where the potentials put them, and those tagged 2 moved as one body. The undoped stacks' and crystalline oxides' values were calculated beforehand in the DFT code, with the same PAW files. A threshold shift is the vacuum step of a blank, which is the same stack with a layer of HfO₂, less this stack's. The blank's layer has as many cations as this one. What HSE06 adds to the blank is taken from a blank with eight. No cell was tested for whether bonds still join the silica to the hafnia.", "check_against_measurements": "At this dose the method failed its check. With La, Al and Y, mean shifts from the blank were 0.37 V off, where predicting no shift gives 0.29, though the three came out in the measured order. From the stack with no layer, which wasn't the check's zero, they were 0.20 V off. The measured values were interpolated or scaled from other doses, and the other elements and quantities are unchecked at this one. Measured with Mg alone, in other stacks: −0.2 V (Ritzenthaler et al., ICICDT 2015) and −0.5 V (Sato et al., VLSI Symposium 2008), both at unknown doses. No measured shift was compared for Po.", "limits": "There is no silicon channel, gate metal or fixed charge, and the layer was put at the interface by hand. The potentials have no explicit long-range electrostatics. PET-MAD's energies favour large dipoles more than r²SCAN's do, so it probably exaggerates differences between layers. The slab's free faces can set its gap. The melt's height is fixed by an assumed volume for each oxide, which the added thickness mostly repeats.", "note": "This is one small glass. Its step scatters from glass to glass by 0.6 to 1.2 V, depending on the layer, so only the mean of many is a prediction. A state's shares are as the DFT code divides it among the atoms, and another division would give other shares.", "zero_of_the_shifts": "The blank only adds HfO₂ to HfO₂, which should shift nothing, yet its vacuum step lies 0.41 ± 0.05 V from that of the stack with no layer, for an unknown cause. So the zero of these shifts is unsure by about that much, and those from the blank were mostly more negative than the measured ones.", "threshold_shift_of_all_cells_V": {"mean": -0.661, "standard_error": 0.072, "cells": 127, "mean_from_the_stack_with_no_layer": -0.252}, "r2SCAN": {"vacuum_step_hafnia_less_silica_eV": -1.104, "slab_gap_eV": 2.953, "highest_filled_state_shares": {"Si": 0.01, "O": 0.84, "Hf": 0.02, "Po": 0.12, "Mg": 0.02}, "lowest_empty_state_shares": {"Si": 0.03, "O": 0.49, "Hf": 0.02, "Po": 0.45, "Mg": 0.01}, "threshold_shift_V": -0.739, "largest_force_left_eV_per_angstrom": 0.439, "dopants": {"Mg": {"effective_coordination_number": 4.03, "oxygen_bond_angstrom": 2.028, "share_of_its_oxygens_on_Si": 0.24, "share_of_its_oxygens_on_Hf": 0.57}, "Po": {"effective_coordination_number": 4.21, "oxygen_bond_angstrom": 2.146, "share_of_its_oxygens_on_Si": 0.4, "share_of_its_oxygens_on_Hf": 0.4}}, "Si_O_Si_bridges": 42, "oxygens_on_one_Si": 12, "O_O_bonds": 0}, "structure_from_the_learned_potentials": {"cell_angstrom": [10.5, 10.5, 30.0], "elements": "Si O O O O Si O Si O O O O O O O O Si O O O O Si Si O Si Si Si Si O O O O O O O O O Si O O O Si Si O O O Si O Si Si Si Si O O Si O O O O O O O Si Si O O Si Si O Si O O Hf O O O Hf O O Hf O Hf Hf Hf O O O Hf Hf Hf O O O O O O O O O O O Hf O Hf Hf O O O Hf Hf O Hf O Hf O O O O O Hf Hf O O O O O Hf O O O O Hf Hf O Hf O O O O O O O Hf Hf Po Po O O O O Po O Po O O O O Mg Po O O O Mg O O O O Mg Mg O Po Mg O Mg", "tags": "111110011001101000000000011101110111111111001001100110110110101100000001212111111121211212121212122122221121111111212222212221112212211122221222111111111111111111111111111111", "positions_angstrom": [[1.398, 9.512, 11.315], [5.706, 3.65, 11.046], [9.38, 7.822, 19.497], [8.702, 7.535, 12.402], [4.059, 0.168, 10.274], [8.188, 0.898, 6.786], [1.486, 5.811, 5.137], [4.055, 0.117, 11.89], [3.871, 0.164, 14.722], [5.612, 6.841, 7.134], [10.018, 4.666, 8.396], [8.236, 3.439, 9.928], [2.263, 8.551, 16.596], [2.063, 1.444, 7.757], [8.767, 9.131, 10.326], [3.98, 1.221, 5.808], [5.26, 0.381, 6.379], [0.76, 6.857, 7.452], [5.217, 0.581, 7.98], [10.128, 4.132, 5.89], [8.543, 2.496, 7.113], [6.962, 6.324, 7.932], [1.515, 7.2, 6.046], [6.756, 0.891, 5.974], [4.861, 9.972, 9.088], [7.873, 6.275, 12.951], [9.561, 2.557, 10.393], [8.359, 1.162, 12.971], [9.312, 0.175, 5.812], [0.277, 3.409, 11.075], [8.099, 10.057, 12.797], [3.777, 6.738, 11.539], [3.102, 7.544, 6.26], [0.035, 9.518, 12.141], [4.398, 1.634, 12.369], [6.052, 7.565, 16.182], [6.25, 9.396, 9.696], [1.552, 3.916, 11.936], [1.453, 10.449, 10.02], [10.278, 1.695, 9.19], [6.612, 5.474, 9.307], [4.436, 3.25, 11.988], [1.259, 4.335, 5.85], [4.125, 8.691, 8.395], [1.852, 5.783, 9.583], [7.865, 5.227, 7.067], [2.407, 1.551, 6.127], [6.283, 6.676, 13.405], [6.081, 9.146, 16.583], [0.943, 5.465, 8.273], [9.067, 4.085, 7.145], [7.732, 9.164, 9.097], [6.957, 1.824, 13.439], [0.387, 9.993, 7.676], [8.996, 9.049, 11.93], [1.637, 3.327, 13.421], [1.448, 0.438, 5.431], [8.903, 1.602, 11.505], [2.576, 10.042, 12.312], [7.754, 7.709, 8.365], [7.715, 5.214, 11.747], [8.077, 10.421, 8.131], [7.05, 4.429, 10.492], [2.206, 6.51, 10.995], [0.643, 8.482, 5.494], [5.111, 9.277, 6.055], [0.287, 9.986, 6.053], [4.492, 8.036, 6.938], [2.027, 2.975, 5.393], [0.948, 0.635, 8.677], [1.867, 4.512, 7.353], [3.021, 3.589, 11.247], [8.438, 9.649, 23.325], [1.624, 7.99, 10.864], [4.557, 9.642, 24.811], [3.303, 6.089, 21.243], [9.471, 0.8, 20.66], [5.866, 6.552, 20.968], [9.006, 2.672, 21.323], [2.926, 0.056, 16.536], [0.62, 5.76, 20.665], [9.44, 4.534, 20.608], [0.603, 0.887, 24.422], [0.718, 2.648, 17.851], [7.323, 0.9, 23.041], [8.531, 6.239, 21.306], [6.05, 2.387, 17.438], [5.855, 0.895, 24.435], [4.137, 2.647, 18.271], [3.195, 6.133, 23.33], [3.258, 9.624, 21.216], [1.748, 9.635, 24.849], [7.515, 4.285, 19.797], [4.557, 6.136, 24.812], [3.568, 2.16, 16.373], [1.75, 6.132, 24.849], [4.737, 9.835, 17.176], [7.002, 6.148, 24.863], [1.752, 2.634, 24.848], [9.905, 3.996, 18.735], [4.607, 4.392, 22.847], [0.605, 7.885, 24.426], [4.603, 0.89, 22.85], [0.604, 4.385, 24.425], [0.3, 7.856, 20.843], [0.592, 3.681, 16.085], [4.56, 2.644, 24.804], [10.067, 9.433, 17.659], [6.037, 0.79, 20.779], [7.386, 7.817, 20.529], [7.782, 4.695, 16.81], [2.309, 0.811, 20.389], [2.778, 2.607, 21.219], [7.81, 3.126, 18.082], [9.85, 0.899, 22.838], [2.331, 3.745, 18.599], [9.855, 7.894, 22.842], [4.608, 7.884, 22.853], [9.808, 9.648, 24.796], [5.854, 4.395, 24.437], [8.44, 6.148, 23.33], [6.502, 10.115, 15.268], [7.325, 7.896, 23.045], [7.003, 2.646, 24.857], [7.0, 9.646, 24.854], [8.436, 9.556, 21.268], [5.79, 4.484, 20.884], [5.839, 9.165, 20.578], [2.076, 0.885, 23.034], [9.809, 6.143, 24.803], [0.626, 9.902, 20.85], [8.438, 2.649, 23.326], [3.193, 9.636, 23.332], [7.128, 7.049, 18.713], [4.174, 7.838, 20.632], [9.269, 1.932, 17.393], [9.852, 4.397, 22.841], [2.081, 7.884, 23.04], [7.325, 4.402, 23.046], [2.077, 4.384, 23.035], [2.402, 1.017, 18.318], [9.811, 2.645, 24.798], [5.856, 7.892, 24.439], [3.193, 2.636, 23.327], [2.27, 6.924, 17.866], [4.484, 7.693, 13.265], [7.663, 1.139, 19.691], [2.702, 6.481, 14.54], [4.223, 7.289, 18.653], [4.854, 5.107, 16.114], [8.801, 7.766, 17.513], [4.533, 4.045, 13.444], [5.539, 1.407, 15.029], [0.512, 1.728, 19.791], [0.296, 6.553, 16.694], [4.909, 4.384, 19.118], [1.902, 7.973, 19.548], [6.67, 5.72, 15.412], [9.511, 10.499, 15.948], [1.454, 5.552, 12.062], [0.958, 0.863, 16.012], [10.087, 8.846, 14.923], [2.25, 4.487, 20.588], [5.112, 9.459, 12.358], [8.41, 5.692, 14.351], [6.044, 2.638, 21.441], [9.533, 1.488, 14.032], [0.612, 2.344, 14.67], [1.047, 7.652, 15.217], [7.448, 9.404, 17.47], [3.195, 4.516, 15.035], [9.632, 5.001, 16.041], [4.463, 1.201, 19.667], [5.571, 6.069, 17.907]]}, "structure_after_r2SCAN": {"cell_angstrom": [10.5, 10.5, 30.0], "elements": "Si O O O O Si O Si O O O O O O O O Si O O O O Si Si O Si Si Si Si O O O O O O O O O Si O O O Si Si O O O Si O Si Si Si Si O O Si O O O O O O O Si Si O O Si Si O Si O O Hf O O O Hf O O Hf O Hf Hf Hf O O O Hf Hf Hf O O O O O O O O O O O Hf O Hf Hf O O O Hf Hf O Hf O Hf O O O O O Hf Hf O O O O O Hf O O O O Hf Hf O Hf O O O O O O O Hf Hf Po Po O O O O Po O Po O O O O Mg Po O O O Mg O O O O Mg Mg O Po Mg O Mg", "tags": "111110011001101000000000011101110111111111001001100110110110101100000001212111111121211212121212122122221121111111212222212221112212211122221222111111111111111111111111111111", "positions_angstrom": [[1.298, 9.457, 11.327], [5.689, 3.609, 10.951], [9.314, 7.566, 19.316], [8.565, 7.525, 12.338], [4.004, 0.098, 10.271], [8.188, 0.898, 6.786], [1.486, 5.811, 5.137], [3.996, 0.032, 11.891], [3.733, 0.079, 14.518], [5.612, 6.841, 7.134], [10.018, 4.666, 8.396], [8.196, 3.389, 9.811], [2.099, 8.388, 16.31], [2.063, 1.444, 7.757], [8.784, 9.144, 10.301], [3.98, 1.221, 5.808], [5.26, 0.381, 6.379], [0.76, 6.857, 7.452], [5.217, 0.581, 7.98], [10.128, 4.132, 5.89], [8.543, 2.496, 7.113], [6.962, 6.324, 7.932], [1.515, 7.2, 6.046], [6.756, 0.891, 5.974], [4.861, 9.972, 9.088], [7.784, 6.215, 12.848], [9.516, 2.528, 10.31], [8.234, 1.183, 12.859], [9.312, 0.175, 5.812], [0.228, 3.371, 11.005], [7.978, 10.061, 12.73], [3.696, 6.759, 11.539], [3.102, 7.544, 6.26], [-0.046, 9.492, 12.215], [4.365, 1.583, 12.288], [5.734, 7.758, 15.429], [6.255, 9.414, 9.7], [1.544, 3.828, 11.819], [1.361, 10.404, 10.035], [10.266, 1.69, 9.124], [6.603, 5.482, 9.298], [4.404, 3.195, 11.86], [1.259, 4.335, 5.85], [4.125, 8.691, 8.395], [1.829, 5.773, 9.586], [7.865, 5.227, 7.067], [2.407, 1.551, 6.127], [6.15, 6.485, 13.135], [5.922, 9.183, 16.208], [0.943, 5.465, 8.273], [9.067, 4.085, 7.145], [7.729, 9.166, 9.088], [6.884, 1.933, 13.308], [0.387, 9.993, 7.676], [8.912, 9.041, 11.913], [1.65, 3.148, 13.268], [1.448, 0.438, 5.431], [8.846, 1.555, 11.398], [2.505, 9.978, 12.286], [7.754, 7.709, 8.365], [7.807, 5.088, 11.681], [8.077, 10.421, 8.131], [7.043, 4.387, 10.427], [2.179, 6.482, 11.012], [0.643, 8.482, 5.494], [5.111, 9.277, 6.055], [0.287, 9.986, 6.053], [4.492, 8.036, 6.938], [2.027, 2.975, 5.393], [0.948, 0.635, 8.677], [1.867, 4.512, 7.353], [2.995, 3.505, 11.094], [8.235, 9.342, 22.987], [1.45, 7.913, 10.939], [4.354, 9.335, 24.473], [3.098, 5.831, 20.913], [9.316, 0.498, 20.285], [5.697, 6.226, 20.549], [8.854, 2.36, 20.963], [2.766, -0.136, 16.258], [0.447, 5.449, 20.393], [9.273, 4.249, 20.306], [0.4, 0.58, 24.084], [0.619, 2.436, 17.573], [7.12, 0.593, 22.704], [8.276, 5.885, 20.976], [5.85, 2.153, 17.073], [5.652, 0.588, 24.097], [3.967, 2.35, 18.056], [2.992, 5.826, 22.993], [3.064, 9.297, 20.884], [1.545, 9.328, 24.511], [7.337, 3.999, 19.47], [4.354, 5.829, 24.475], [3.367, 2.062, 16.119], [1.546, 5.825, 24.512], [4.575, 9.722, 16.934], [6.799, 5.841, 24.525], [1.549, 2.326, 24.511], [9.732, 3.727, 18.415], [4.404, 4.085, 22.51], [0.402, 7.578, 24.088], [4.4, 0.583, 22.512], [0.401, 4.078, 24.087], [0.311, 7.554, 20.567], [0.51, 3.524, 15.847], [4.357, 2.337, 24.466], [9.836, 9.481, 17.603], [5.974, 0.447, 20.459], [7.257, 7.51, 20.149], [7.564, 4.416, 16.562], [2.148, 0.51, 20.119], [2.609, 2.32, 20.872], [7.627, 2.816, 17.819], [9.647, 0.592, 22.5], [2.19, 3.542, 18.309], [9.652, 7.586, 22.504], [4.404, 7.577, 22.515], [9.604, 9.341, 24.458], [5.651, 4.088, 24.099], [8.237, 5.841, 22.993], [6.39, 10.364, 15.115], [7.122, 7.589, 22.707], [6.8, 2.339, 24.519], [6.797, 9.339, 24.516], [8.123, 9.382, 20.906], [5.682, 4.136, 20.689], [5.671, 8.842, 20.228], [1.873, 0.578, 22.696], [9.606, 5.836, 24.466], [0.456, 9.628, 20.57], [8.235, 2.342, 22.988], [2.99, 9.329, 22.994], [7.031, 6.834, 18.308], [4.036, 7.547, 20.303], [9.126, 1.735, 17.035], [9.649, 4.09, 22.504], [1.878, 7.576, 22.703], [7.122, 4.095, 22.709], [1.874, 4.077, 22.698], [2.325, 0.822, 18.047], [9.608, 2.338, 24.46], [5.653, 7.585, 24.102], [2.99, 2.329, 22.989], [2.277, 6.692, 17.463], [4.498, 7.668, 13.331], [7.499, 0.939, 19.258], [2.5, 6.307, 14.58], [4.159, 6.991, 18.312], [4.724, 5.027, 15.981], [8.843, 7.67, 17.221], [4.449, 3.975, 13.317], [5.304, 1.516, 14.798], [0.372, 1.428, 19.439], [0.143, 6.335, 16.551], [4.737, 4.019, 18.953], [1.803, 7.667, 19.17], [6.516, 5.59, 15.229], [9.276, 10.427, 15.812], [1.45, 5.446, 12.047], [0.809, 0.669, 15.783], [9.748, 8.515, 15.045], [2.096, 4.227, 20.28], [5.067, 9.397, 12.374], [8.309, 5.674, 14.274], [5.959, 2.29, 21.19], [9.396, 1.451, 13.941], [0.561, 2.163, 14.458], [0.812, 7.423, 15.005], [7.306, 9.191, 17.057], [3.063, 4.362, 14.912], [9.469, 4.769, 15.904], [4.37, 0.894, 19.415], [5.535, 5.625, 17.897]]}, "run_times": ["melt and quench of 2 cells with the learned potential PET-MAD, 64 runs (174 atoms): 2,159 to 5,844 s each on 4 vCPUs (AMD EPYC, Intel Xeon).", "r²SCAN relaxation, 128 runs (174 atoms): 508 to 2,954 s each on 16 vCPUs (AMD EPYC, Intel Xeon).", "HSE06 single point, 4 runs (174 atoms): 959 to 1,443 s each on 16 vCPUs (AMD EPYC)."]}